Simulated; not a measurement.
{"formula": "K3Bi2ScS6", "space_group": "C2/m", "property": "refractive index and optical absorption", "method": {"name": "r²SCAN+rVV10 by independent particles, moved to HSE06's gap, without excitons, local fields, phonons or spin–orbit coupling", "program": "dft", "known_error": "In our tests on 54 crystals with direct gaps over 1.2 eV, it missed the refractive index measured below the gap by 3% on average, while Abbe numbers were about a quarter too high, and absorption near the edge was often only half the measured."}, "notes": ["If p, d or f levels of Bi form a band edge, spin–orbit coupling mixes them, which can brighten a weak or forbidden transition, though not one that parity forbids.", "The onsets share the error of HSE06's gap. In our tests on 56 compounds of Tl, Pb or Bi, HSE06 without spin–orbit coupling missed the measured gap by 0.5 eV on average, and was usually too wide.", "Coordinates of k are in the reciprocal axes of the conventional cell.", "The remaining notes are on the crystal's structure and ground state.", "Without spin–orbit coupling, the gap in r²SCAN+rVV10 of a compound of Pb, Bi or Po can be far wider than the real one, as it is in PbTe and Bi₂Te₃.", "With spin–orbit coupling a gap in r²SCAN+rVV10 is usually too narrow, so it needn't be nearer the real one than the gap without."], "caution": "Some of these results are doubtful; see the notes after them.", "structure": {"cell": {"a": 6.972, "b": 12.075, "c": 7.618, "beta": 107.81}, "sites": [["K", "2a", 0, 0, 0], ["K", "4g", 0, 0.328, 0], ["Bi", "4h", 0, 0.166, 0.5], ["Sc", "2d", 0, 0.5, 0.5], ["S", "4i", 0.2563, 0, 0.7065], ["S", "8j", 0.2248, 0.3435, 0.7049]], "relaxed_in": "r²SCAN+rVV10", "starting_structure": "a calculated one from the Alexandria database"}, "values": {"refractive_index_at_long_wavelengths": 2.61, "electronic_permittivity": 6.8, "refractive_index_at_589_nm": 2.87, "refractive_index_at_589_nm_by_polarisation": {"perpendicular to the ab plane": 2.57, "along a": 3.0, "along b": 3.01}, "birefringence_at_long_wavelengths": 0.294, "birefringence_at_589_nm": 0.44, "abbe_number": null, "onset_of_direct_absorption_at_1_per_μm_eV": 3.13, "onset_above_band_gap_eV": 0.51, "onset_of_direct_absorption_at_10_per_μm_eV": 3.18, "direct_absorption_at_589_nm_per_μm": 0, "efficiency_of_an_ideal_solar_cell_0.5_μm_thick_by_direct_absorption_percent": 2.8}, "ground_state": {"method": "r²SCAN+rVV10", "program": "dft", "energy_above_hull_meV_per_atom": 5, "magnetic_order": "none"}, "notes_on_the_results": {"notes": ["Every transition is moved up by 0.35 eV, which makes the least direct gap 2.66 eV, as in HSE06. The band gap in HSE06 is 2.63 eV, and without phonons nothing is absorbed between the two.", "The transition across r²SCAN+rVV10's least direct gap, at the zone-boundary point k = (0, 0, 0.5), is forbidden or nearly so: its Kane energy 2|p|²/m is under 0.01 eV. The first transition at that point whose mean Kane energy is 1 eV or more lies 0.79 eV higher.", "Direct absorption that is under 1 per μm, but can still matter in a thick piece, begins at the least direct gap of 2.66 eV.", "The polarisations' onsets lie close together: their spread, from where one reaches 1 per μm to where all do, is 0.05 eV.", "Up to 10 eV, the mean ε₂, smoothed by 0.1 eV, has peaks of 8.8 at 3.4 eV, 14 at 4.5 eV, 13 at 5.8 eV and 3.2 at 8.3 eV.", "The mean index rises by 0.2610 from 656 to 486 nm, for an Abbe number of 7.2, which doesn't count, since the crystal absorbs at or near those wavelengths.", "Sunlight (AM1.5G) offers 4.8 mA/cm² above the band gap of 2.63 eV, of which a film 500 nm thick on a mirror, with no reflection at its front, absorbs 1.3. With only the radiative loss of a perfect absorber with that gap, a film's efficiency would be 2.8%.", "Spin–orbit coupling, which is left out, narrows the least direct gap by 0.57 eV, and may move the onsets by as much. The absorption at 589 nm could then be much stronger. A solar cell's efficiency could be far from this one."]}, "run_times": {"this_property": ["HSE06 single point with band energies (12 atoms, 36 k-points, bands at 5 k-points): 28 s on 16 vCPUs (Intel Xeon).", "r²SCAN+rVV10 single point with independent-particle optics (12 atoms, 63 k-points, 113 bands, k·p interpolation between the k-points): 94 s on 4 vCPUs (Intel Xeon).", "r²SCAN+rVV10 single point with independent-particle optics (12 atoms, 63 k-points, 1 k-point for the optics, 27 empty bands): 51 s on 4 vCPUs (Intel Xeon).", "Together these used 17 vCPU-minutes."]}}